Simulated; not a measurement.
{"material": "amorphous Si₆₇Ti₂₀Li₁₃ oxide", "nominal_atomic_percent": {"Li": 4.63, "O": 64.35, "Si": 23.89, "Ti": 7.13}, "how_its_cells_were_made": "The learned potential PET-MAD-S 1.6 cooled 6 melts of about 99 atoms (starting temperature 4100 to 4500 K) at 110 to 120 K/ps, with its pressure corrected to DFT's, to 45% of their starting temperature, and then to 300 K in a few ps. VASP, in r²SCAN+rVV10 without spin, then relaxed each glass's atoms and volume at 0 K. Springs kept the hot anions from pairing. So fast a quench leaves more disorder than a real glass has, and the composition may really crystallise or unmix.", "cell": "Number 3 of 6. One cell's values scatter about the glass's.", "atoms_in_the_cell": {"Li": 4, "O": 64, "Si": 24, "Ti": 7}, "structure": {"method": "A learned potential's quench, last relaxed in r²SCAN+rVV10 by our DFT code.", "cubic_cell_side_angstrom": 11.026, "positions_angstrom": {"Li": [[10.59, 9.59, 8.53], [9.11, 9.78, 0.71], [8.76, 8.57, 9.62], [4.53, 4.54, 2.94]], "O": [[1.66, 3.2, 0.43], [9.12, 7.27, 6.66], [1.95, 9.75, 0.43], [9.65, 6.91, 2.46], [10.29, 6.07, 0.09], [0.92, 0.04, 9.43], [7.8, 5.98, 0.82], [1.04, 5.04, 9.6], [6.46, 3.0, 8.24], [6.2, 4.91, 10.06], [9.28, 0.56, 6.39], [9.31, 1.62, 2.31], [2.68, 3.87, 2.8], [7.51, 6.92, 4.78], [4.76, 5.27, 1.18], [3.45, 1.02, 10.32], [1.18, 1.9, 5.91], [3.57, 4.36, 10.06], [0.85, 2.01, 2.68], [3.45, 8.71, 4.32], [8.68, 4.25, 7.57], [4.37, 9.52, 6.68], [6.48, 5.25, 6.69], [0.78, 5.58, 2.89], [8.76, 9.76, 8.22], [5.33, 0.51, 2.45], [4.96, 10.01, 0.35], [4.94, 6.88, 5.32], [9.49, 4.27, 1.85], [10.45, 9.24, 10.51], [1.83, 4.62, 5.2], [8.04, 6.62, 9.25], [2.19, 7.83, 6.51], [6.11, 4.9, 4.1], [6.74, 8.45, 6.66], [10.94, 0.2, 1.03], [3.25, 6.14, 3.55], [0.16, 7.46, 4.6], [10.71, 7.1, 8.73], [3.22, 0.97, 7.3], [2.01, 10.35, 5.77], [5.38, 2.74, 0.19], [8.14, 2.77, 0.2], [1.78, 2.77, 8.85], [5.82, 7.28, 10.97], [6.33, 0.58, 10.33], [5.33, 7.38, 2.73], [1.56, 7.32, 10.62], [5.06, 2.73, 3.83], [10.72, 10.9, 3.73], [7.36, 3.07, 2.8], [3.33, 1.66, 1.94], [7.6, 9.31, 10.9], [3.47, 7.67, 1.14], [10.25, 3.63, 4.84], [5.71, 9.39, 8.92], [8.72, 9.29, 4.97], [10.91, 9.16, 6.63], [6.7, 11.02, 7.1], [8.37, 1.3, 8.78], [10.95, 5.52, 6.87], [7.15, 3.0, 5.6], [3.4, 1.01, 4.54], [1.02, 8.06, 2.15]], "Si": [[8.58, 2.94, 1.76], [2.05, 2.69, 1.89], [4.24, 7.36, 3.95], [8.27, 0.12, 7.64], [8.02, 8.09, 5.77], [7.19, 3.81, 7.05], [6.28, 6.0, 5.28], [4.96, 4.26, 10.88], [2.43, 0.9, 5.87], [0.54, 10.32, 10.85], [2.04, 3.86, 10.01], [2.0, 8.21, 0.86], [4.31, 1.4, 3.3], [0.38, 6.44, 10.03], [3.03, 9.09, 5.87], [9.31, 5.79, 1.33], [10.73, 0.89, 2.48], [0.12, 7.06, 3.04], [6.25, 9.89, 10.37], [7.02, 6.26, 10.45], [6.54, 3.33, 4.14], [5.86, 9.63, 7.34], [2.05, 5.06, 3.71], [4.88, 6.94, 1.22]], "Ti": [[4.79, 0.78, 0.59], [10.14, 10.33, 5.42], [7.17, 2.18, 9.78], [0.38, 3.7, 5.97], [0.4, 7.39, 6.41], [2.39, 1.07, 8.92], [9.34, 5.96, 7.87]]}}, "density": {"method": "The volume that VASP's r²SCAN+rVV10 gave after the learned potential's quench.", "known_error": "It was 4% from the measured density (root mean square) in 45 oxide glasses and dense films.", "g_per_cm3": 2.55}, "thermal_conductivity": {"method": "Calculated by the harmonic theory of Allen and Feldman, in r²SCAN+rVV10 without spin, by our plane-wave PAW DFT code. That relaxed the cell's atoms again at its volume, to 0.003 eV/Å, and found its force constants by perturbation theory, at 500 eV and Γ. They were interpolated to 4×4×4 wavevectors, with the long-ranged forces of the Born charges. A mode's diffusivity sums its couplings to the others by the heat flux, and we gave that sum's delta function a Gaussian's standard deviation of 1.4 meV, which is four spacings of the lower half of the modes. The modes have Bose–Einstein statistics, and the structure is frozen at every temperature. Anharmonicity, the long free paths of sound waves, any electrons' heat and a film's interfaces are left out.", "known_error": "It usually reads low, and it failed its check on films. For about 55 bulk oxide glasses at room temperature, it gave a median 0.8 of the measured value, and 0.65 to 1.1 for eight in ten. About a quarter of those were measured as diffusivities, which we multiplied by our own heat capacities. For 19 oxide and nitride films the median was 0.8 too, but that range was 0.5 to 1.6, and it predicted the changes between one laboratory's films no better than assuming none. In–Zn and In–Ga–Zn oxides read 0.45 to 0.75, and no oxide of Hf or Zr could be checked. Other temperatures are nearly unchecked, and the cold values can be much lower still, as Si₃N₄'s was at 100 K.", "at_300_k_w_per_m_k": 0.916, "along_x_y_and_z_at_300_k_w_per_m_k": [0.947, 0.88, 0.92], "by_temperature_w_per_m_k": {"100 K": 0.454, "150 K": 0.635, "200 K": 0.76, "250 K": 0.849, "300 K": 0.916, "400 K": 1.01, "500 K": 1.06, "600 K": 1.1}}, "dielectric_response": {"method": "Perturbation theory in r²SCAN+rVV10 by our DFT code, on a shifted 2×2×2 mesh, with the ions' part from the harmonic modes at Γ. One soft mode can dominate that part in a cell.", "known_error": "These weren't themselves checked against measurements. In 356 oxide cells both constants were a median 2% above those of a method in VASP, whose static constant erred by about 25% against measured oxides. That one was 1.6 to 1.8 times too high for five of nine films with much La or Zr, and only 0.4 to 0.6 of the four highest measured constants, those of Nb₂O₅, SrTa₂O₆, LaLuO₃ and a bismuth borate.", "electronic_dielectric_constant": 2.66, "static_dielectric_constant": 6.11, "mean_born_charges_e": {"Li": 1.05, "O": -1.78, "Si": 3.41, "Ti": 3.98}}, "run_times": ["r²SCAN+rVV10 relaxation, perturbation theory with a field and Allen–Feldman sums in our DFT code (99 atoms): 424 s on 16 vCPUs (AMD EPYC)."]}